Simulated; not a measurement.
{"formula": "CsPt2S3", "space_group": "R-3m", "property": "spin–orbit splittings at the band edges", "method": {"name": "r²SCAN with spin–orbit coupling", "program": "dft", "known_error": "In our tests on 11 semiconductors with no atom heavier than tellurium, r²SCAN's split-off energies were typically 5% under the measured ones (in Carrier and Wei, arXiv:cond-mat/0403409), while its gaps are usually too narrow, and its spin splittings have had only one test against measurement (Sakano et al., arXiv:1205.3005)."}, "notes": ["The bands, and so the gap, were made self-consistent with spin–orbit coupling, with no atom moved.", "The crystal has an inversion, which with time reversal keeps every level twofold, so no band's spins are split.", "Coordinates of k are in the reciprocal axes of the conventional cell.", "The remaining notes are on the crystal's structure and ground state.", "The gap in r²SCAN+rVV10 is typically 20 to 30% too narrow, by our tests.", "With spin–orbit coupling a gap in r²SCAN+rVV10 is usually too narrow, so it needn't be nearer the real one than the gap without."], "values": {"r²SCAN_gap_without_the_coupling_eV": 1.46, "r²SCAN_gap_with_the_coupling_eV": 1.35, "valence_top_at": "zone-boundary point k = (0, 0.5, 1)", "conduction_bottom_at": "zone-boundary point k = (0, 0.5, 1)", "valence_spin_splitting_meV": 0, "valence_spin_splitting_coefficient_α_eV_Å": 0, "conduction_spin_splitting_meV": 0, "conduction_spin_splitting_coefficient_α_eV_Å": 0}, "structure": {"cell": {"a": 7.068, "c": 20.989}, "sites": [["Cs", "6c", 0, 0, 0.1944], ["Pt", "3a", 0, 0, 0], ["Pt", "9e", 0.5, 0, 0], ["S", "18h", 0.1627, 0.8373, 0.6104]], "relaxed_in": "r²SCAN+rVV10", "starting_structure": "a calculated one, made by putting other elements into a structure from the Materials Project or the Crystallography Open Database and relaxing it with the learned potential PET-OMat"}, "ground_state": {"method": "r²SCAN+rVV10", "program": "dft", "energy_above_hull_meV_per_atom": 0, "magnetic_order": "none"}, "notes_on_the_results": {"notes": ["Without the coupling, neither edge is a threefold level that lies clear of the other bands, so no split-off energy is given."]}, "run_times": {"this_property": ["r²SCAN single point, 2 runs (12 atoms): 4 s (50 k-points) and 10 s (162 k-points) on 4 vCPUs.", "r²SCAN single point with band energies, 4 runs (12 atoms, 50 k-points): from 6 s (bands at 6 k-points) to 13 s (bands at 19 k-points) on 4 vCPUs (AMD EPYC), summing to 41 s.", "r²SCAN+SOC single point with band energies (12 atoms, 50 k-points, with a search for the band edges over many further k-points): 14 s on 16 vCPUs (Intel Xeon).", "Together these used 7.4 vCPU-minutes."]}}